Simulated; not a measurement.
{"formula": "Fe2Cl3F", "space_group": "C2/m", "property": "electric field gradients and quadrupole couplings", "method": {"name": "r²SCAN+U+rVV10 (U = 2.5 eV on Fe)", "program": "dft", "known_error": "In our tests on 74 crystals, none a known magnet or with a U, 83 quadrupole couplings lay typically 10% from the measured ones, but small ones can be far off, and in four salts with nearly degenerate d orbitals Fe's Mössbauer splittings were mostly 1.6 to 3 times too large."}, "notes": ["The gradients are for atoms at rest. Vzz is the tensor's principal value of largest size. A coupling is the size of eQVzz/h, for the isotope's tabulated quadrupole moment Q (Stone, IAEA, INDC(NDS)-0833, 2021). A site's number counts its element's sites in the structure's order.", "The gradients are those of the magnetic state, whose order, uneven filling of the orbitals or slight distortion can give a site a gradient or an asymmetry that the structure's symmetry forbids. Where it makes a site's atoms differ, the largest is given. An NQR line leaves out the hyperfine field of that order, which would split it.", "The remaining notes are on the crystal's structure and ground state.", "In our tests on five chlorides and bromides, the gap in r²SCAN with a U was up to 1.5 eV too narrow. We have tested no fluoride, whose gap may be several eV too narrow.", "r²SCAN+U+rVV10 can choose the wrong magnetic order, or give one to a crystal that really has none."], "caution": "The crystal's structure or ground state is in some doubt; see the notes after the results.", "values": {"sites": {"Fe1": {"Vzz_1e21_V_per_m2": 19.4, "asymmetry": 0.02}, "Fe2": {"Vzz_1e21_V_per_m2": 19.5, "asymmetry": 0.36}, "Cl1": {"Vzz_1e21_V_per_m2": -1.82, "asymmetry": 0.31, "Vzz_axis": "at 61° to its shortest bond (to Fe)", "isotope": "35Cl", "quadrupole_coupling_size_MHz": 3.6, "highest_NQR_line_MHz": 1.83}, "Cl2": {"Vzz_1e21_V_per_m2": 2.38, "asymmetry": 0.39, "Vzz_axis": "towards a neighbouring Fe", "isotope": "35Cl", "quadrupole_coupling_size_MHz": 4.7, "highest_NQR_line_MHz": 2.41}, "Cl3": {"Vzz_1e21_V_per_m2": -1.75, "asymmetry": 0.68, "Vzz_axis": "at 80° to its shortest bond (to Fe)", "isotope": "35Cl", "quadrupole_coupling_size_MHz": 3.46, "highest_NQR_line_MHz": 1.86}, "F": {"Vzz_1e21_V_per_m2": -5.52, "asymmetry": 0.26}}}, "structure": {"cell": {"a": 15.588, "b": 3.539, "c": 11.551, "beta": 126.31}, "sites": [["Fe", "4i", 0.2238, 0, 0.3527], ["Fe", "4i", 0.274, 0, 0.8909], ["Cl", "4i", 0.1304, 0, 0.919], ["Cl", "4i", 0.146, 0, 0.4838], ["Cl", "4i", 0.3936, 0, 0.8176], ["F", "4i", 0.2852, 0, 0.2364]], "relaxed_in": "r²SCAN+U+rVV10 (U = 2.5 eV on Fe)", "starting_structure": "a calculated one from the Alexandria database"}, "ground_state": {"method": "r²SCAN+U+rVV10", "program": "dft", "energy_above_hull_meV_per_atom": 46, "magnetic_order": "antiferromagnetic"}, "notes_on_the_results": {"notes": ["By Löwdin's projections, Cl1's p orbital along the axis of Vzz holds 1.88 electrons, and the two across it 1.86 each on average; Cl2's p orbital along the axis of Vzz holds 1.85 electrons, and the two across it 1.88 each on average; Cl3's p orbital along the axis of Vzz holds 1.88 electrons, and the two across it 1.86 each on average. These counts move charge from anions to cations, so they compare only between sites with like neighbours, and to about 0.03 electron. In our tests an imbalance of under 0.2 electron followed the gradient poorly.", "The remaining notes are on the crystal's structure and ground state.", "The electrons with a U may settle in several states, and this is the lowest that a search found in this cell."]}, "run_times": {"this_property": ["r²SCAN+U+rVV10 single point with electric field gradients (24 atoms, 96 k-points, spin-polarised): 56 s on 16 vCPUs (Intel Xeon).", "r²SCAN+U+rVV10 single point (24 atoms, 96 k-points, spin-polarised): 79 s on 16 vCPUs (Intel Xeon).", "Together these used 36 vCPU-minutes."]}}